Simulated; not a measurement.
{"formula": "CrCoGaC", "space_group": "P-3m1", "property": "relaxed structure and formation energy", "method": {"name": "r²SCAN", "program": "dft", "known_error": "On magnetic metals in our tests, it missed measured formation enthalpies by 0.08 eV per atom and volumes by 2% on average. Its competing phases and elements may have used any of our builds. Put on one zero, their energies agreed within 0.13 meV per atom in nine of ten, but about one magnetic run in fifty ended in another state."}, "notes": ["A learned potential took the relaxation's first steps, and DFT finished it. No distortion of lower symmetry was looked for, except any that an order of spins or orbitals brings, so the crystal may be unstable against one.", "The hull is built from a list of measured and predicted phases of these elements, in the same method. Most of those were relaxed by a learned potential and then loosely by DFT, which in a few left the potential's cell as it was.", "In our tests the cohesive energies of 22 transition metals missed by 0.4 eV per atom on average, and a compound carries its elements' errors in proportion.", "The states at the Fermi level are averaged over about 0.1 eV.", "A label such as C1 counts that element's sites, in the structure's order.", "Our list of phases has no other structure of this formula, so none was compared.", "r²SCAN puts the magnetic metals Cr, Fe and Co too low in energy beside many of their compounds, so one that has been made can seem unstable, most of all where that element is among its competing phases. In our tests, the formation energies of CoSb, Co₂P, Zr₂Co, HfCo₂, FeGe, FeSi and Cr₃Si lay about 0.1 to 0.2 eV per atom above measured ones, but those of Pt's alloys with Cr or Fe (CrPt₃, FePt, FePt₃ and Fe₃Pt) lay about as far below.", "r²SCAN can give a metal moments that are too large, or that the real one lacks, and can choose the wrong order."], "caution": "Some of these results are doubtful; see the notes after them.", "structure": {"cell": {"a": 2.863, "c": 12.129}, "sites": [["Cr", "2d", "1/3", "2/3", 0.0894], ["Co", "2d", "1/3", "2/3", 0.4219], ["Ga", "2d", "1/3", "2/3", 0.74], ["C", "1a", 0, 0, 0], ["C", "1b", 0, 0, 0.5]], "relaxed_in": "r²SCAN", "before_relaxation": {"source": "a calculated one from the Open Quantum Materials Database", "space_group": "P-3m1", "cell": {"a": 2.874, "c": 12.153}, "sites": [["Cr", "2d", "1/3", "2/3", 0.0865], ["Co", "2d", "1/3", "2/3", 0.4213], ["Ga", "2d", "1/3", "2/3", 0.7434], ["C", "1a", 0, 0, 0], ["C", "1b", 0, 0, 0.5]]}}, "values": {"formation_energy_eV_per_atom": 0.005, "energy_above_hull_meV_per_atom": 105, "cohesive_energy_eV_per_atom": 4.66, "band_gap_eV": 0.0, "states_at_fermi_level_per_eV_per_atom": 0.44, "unenhanced_sommerfeld_coefficient_mJ_per_K2_per_mol_of_atoms": 1.03, "density_g_per_cm3": 7.43, "volume_Å3_per_atom": 10.76, "magnetic_order": "antiferromagnetic", "kind_of_order_is_decided_in_this_method": true, "net_moment_μB_per_formula_unit": 0.0, "dimensions_of_bonding": 3, "is_polar": false, "nearest_neighbours_Å": {"Co–C": 1.91, "Cr–C": 1.98, "Co–Ga": 2.57}, "neighbours": {"Cr": "3 C at 1.98 Å, 3 Ga at 2.65 Å and 9 Cr (3 at 2.73 and 6 at 2.86 Å)", "Co": "3 C at 1.91 Å, 3 Co at 2.51 Å and 3 Ga at 2.57 Å", "Ga": "3 Co at 2.57 Å, 3 Cr at 2.65 Å and 6 Ga at 2.86 Å [anticuboctahedron]", "C1": "6 Cr at 1.98 Å [CCr₆ octahedron]", "C2": "6 Co at 1.91 Å [CCo₆ octahedron, angles 83 to 97°]"}, "lowest_mixture_of_other_formulas": [{"formula": "Cr2GaC", "space_group": "P6_3/mmc", "share_of_atoms": 0.5, "formation_energy_eV_per_atom": -0.105, "structure_is_from": "the Materials Project"}, {"formula": "CoGa", "space_group": "Pm-3m", "share_of_atoms": 0.25, "formation_energy_eV_per_atom": -0.189, "structure_is_from": "the Materials Project"}, {"formula": "C", "share_of_atoms": 0.125}, {"formula": "Co", "share_of_atoms": 0.125}], "energy_above_that_mixture_meV_per_atom": 105}, "notes_on_the_results": {"notes": ["Through its 3 C, Cr shares edges with 3 Cr, and corners with 9 Cr (Cr–C–Cr 93 to 180°). Through its 3 C, Co shares edges with 3 Co, and corners with 9 Co (Co–C–Co 97 to 180°). That count leaves out Ga.", "The formation energy is relative to antiferromagnetic bcc Cr, ferromagnetic fcc Co (lower in r²SCAN than its usual form), α-Ga and graphite.", "In its magnetic order, a distortion strains the crystal by up to 0.5% and shifts atoms by up to 0.04 Å, which is averaged out in the structure that is given."]}, "run_times": {"relaxation_and_ground_state": ["The learned potential PET-OMat, first guess at the structure, which DFT may not use (8 atoms): 10 s on 4 vCPUs (AMD EPYC).", "r²SCAN single point, 9 runs (8 atoms): from 13 s (784 k-points, light settings) to 64 s (784 k-points, spin-polarised, light settings) on 4 vCPUs (Intel Xeon), summing to 4.8 min.", "r²SCAN single point, 18 runs (spin-polarised): from 4 s (16 atoms, 338 k-points, light settings) to 63 s (32 atoms, 192 k-points, light settings) on 16 vCPUs, summing to 7.2 min.", "r²SCAN relaxation, 10 runs (spin-polarised): from 8 s (8 atoms, 441 k-points, 7 steps) to 49 s (16 atoms, 240 k-points, 6 steps) on 16 vCPUs, summing to 3.6 min.", "r²SCAN single point, 2 runs (8 atoms, spin-polarised, light settings): 71 s (676 k-points) and 83 s (768 k-points) on 4 vCPUs (Intel Xeon).", "r²SCAN single point with band energies (16 atoms, 648 k-points, bands at 362 k-points, spin-polarised): 79 s on 16 vCPUs (Intel Xeon).", "Together these used 3.7 vCPU-hours."]}}